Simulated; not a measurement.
{"what": "Modifying a surface, as before an etch: O replaced by 2 Br, on bare rutile GeO₂(110)", "coverage": "3 exchanges in the cell, which is 2.8 per nm², or 1/2 for each (1×1) cell of the unreconstructed face", "series": "The coverage changes, through 1, 2, 3, 4 and 6 in the cell.", "method": "Plane-wave PAW DFT in our DFT code, with a smooth cutoff centred on 570 eV, a Γ-centred 2×2 mesh, a dipole correction, and Gaussian smearing of 0.02 eV, extrapolated to zero. Slabs and gases were relaxed in r²SCAN+rVV10. RPBE, rev-vdW-DF2 and HSE06 are single points on the r²SCAN+rVV10 structures and lattice, and of those only rev-vdW-DF2 has dispersion. The cell keeps the untreated lattice, so a modified layer can be strained. Energies have no zero-point, thermal or spin–orbit terms, and none is a barrier. Each slab's energy had a search for lower electronic states, spin-polarised ones included (a lighter one in HSE06). Each gas is the lowest of a few shapes, in each functional's own lowest spin, which needn't be the measured ground state.", "starting_surface": "Ge₄₈O₉₆, over 107.1 Å². The slab was cut from the bulk crystal, with 4 trilayers, of which the lowest 2 are held. Its back is bare and relaxed. Binding on this face changes with the number of layers. On the bare slab, split water is bound about 0.1 eV (7%) more weakly than with five or six.", "search": "Basin hopping with short anneals, on the learned potentials PET-MAD-XS and PET-MAD-S (1.6), which have no spin, tried 8,195 structures, with the added atoms on the surface, in its bonds and beneath it. The lowest structures at a lower coverage (repeated at other sites), at a neighbouring coverage (after a further search) and with other added elements were also tried here, first on a learned potential. The surface's own atoms could move, but none was added or lost beyond the exchange, which fixes only the net composition. A structure didn't count if a molecule had come off, if two like added atoms had bonded, if one lay among the held atoms, or if it stood over 6 Å above the starting top. DFT calculated 16 of them and relaxed 3, with PET-MAD-S choosing the optimiser's steps. The lowest in this cell needn't be the real surface's form, nor one that it can reach.", "known_errors": "This surface's values haven't been checked against measurements. On elemental metals, r²SCAN+rVV10 overbound 14 measured adatoms by a mean 12% of their bonds (0.41 eV), and RPBE erred by 5%. Against nine measured enthalpies of reactions among main-group gases, the bare electronic energies were off by a mean 2% (0.16 eV) in r²SCAN+rVV10, 8% in RPBE, 5% in rev-vdW-DF2 and 2% in HSE06. Against four of tungsten's fluorides, which also lack spin–orbit coupling, r²SCAN+rVV10 overbound by a mean 7% (0.9 eV). Removal energies haven't been checked against measurements, and aren't etch rates. They can jump by several eV between coverages, with how well the hole heals. Of about 1,600 whose remaining atoms another calculation also reached, a fifth were over 10% lower with the rest in its lowest known form. RPBE's removal energies can be far below the others'. In one test each on Si, TiN and HfO₂, relaxing the slabs in RPBE at its own volume raised them by 1, 5 and 19% (up to 0.65 eV), which closed under a fifth of that difference. A second search, twice as hard and from another seed, ended over 0.05 eV a cell above or below the first in 3 of 78 plain overlayers, and in 33 of 76 rebuilt layers. Those 33 differed by a median 3% of the mean reaction energy (0.04 eV), and four by over 10%. On the same structures and one k-point, VASP differed from our DFT code by a mean 0.7% in both 173 reaction energies (0.01 eV) and 100 removal energies (0.03 eV).", "lowest_structure_in_r²SCAN+rVV10": "The added atoms lie on the surface, and break none of its back bonds.", "reaction_energies_eV (negative is downhill)": [{"reaction": "O(surface) + 2 HBr(g) → 2 Br(surface) + H₂O(g)", "mean_from_the_starting_surface": {"r²SCAN+rVV10": -1.1, "RPBE": -0.12, "rev-vdW-DF2": -0.94, "HSE06": -0.68}, "methods_on_its_sign": "they agree", "mean_from_2_to_3_in_the_cell": {"r²SCAN+rVV10": -0.7, "RPBE": 0.45, "rev-vdW-DF2": -0.53, "HSE06": -0.23}}, {"reaction": "O(surface) + Br₂(g) → 2 Br(surface) + 1/2 O₂(g)", "mean_from_the_starting_surface": {"r²SCAN+rVV10": 0.34, "RPBE": 1.29, "rev-vdW-DF2": 0.6, "HSE06": 0.85}, "methods_on_its_sign": "they agree"}], "taking_off_an_atom": {"about": "The energy to take one atom of the surface into the gas, alone or with ligands from within 5 Å. PET-MAD-S ranked up to 12 unlike atoms that have enough within that reach, mostly with only their own and the nearest others, and DFT relaxed what the easiest of those left behind. That had no further search, so each value is an upper bound on its reaction's energy in this cell. A lone atom was taken from a modified site. Bonds and moves are net changes, since a like atom can drop into the hole. Only these products were tried.", "from_this_surface": [{"leaves_as": "GeBr₄(g)", "its_unpaired_electrons_in_r²SCAN+rVV10": 0, "energy_eV": {"r²SCAN+rVV10": 2.44, "RPBE": -1.4, "rev-vdW-DF2": 1.6, "HSE06": 0.69}, "methods_on_the_sign": "they disagree, though the two with dispersion agree", "bonds_cut": {"Ge–O": 5, "Ge–Br": 5}, "net_bonds_gained_by_the_rest": {"Ge–O": 1}, "its_ligands": "It had 1 of its 4 ligands, and took 3 from other atoms.", "atoms_tried": 3, "largest_move_of_the_rest_Å": 2.76}]}, "the_modified_layer": {"about": "All in r²SCAN+rVV10, as means over each group. For the surface's own atoms, two numbers are the values before and after the modification. Bonds are judged by distance. A back bond joins two of the starting surface's atoms, other than H and terminal groups, and counts as broken once it's 25% longer or another atom has gone into it. ICOHP (more negative for a stronger covalent bond, and not a bond energy) and the bond order ICOBI come from our DFT code's own, still provisional projection, and compare only between bonds of the same elements. Bader's charges are left out where their basins are in doubt. Löwdin's depend on the projection, and show only trends.", "added_atoms": [{"atoms": "3 Br, bonded to 2 Ge", "height_over_those_Å": 1.94, "Bader_charge_e": -0.39, "Löwdin_charge_e": 0.01, "Br–Ge": {"length_Å": 2.458, "ICOHP_eV": -4.02, "ICOBI": 0.54}}, {"atoms": "3 Br, bonded to 1 Ge", "height_over_those_Å": 2.35, "Bader_charge_e": -0.47, "Löwdin_charge_e": -0.24, "Br–Ge": {"length_Å": 2.356, "ICOHP_eV": -5.63, "ICOBI": 0.8}}], "lowest_and_highest_added_atom_over_the_starting_top_Å": [0.75, 1.24], "mean_distance_to_the_nearest_like_added_atom_Å": {"Br": 3.46}, "the_surface's_atoms": [{"atoms": "9 Ge, bonded to 1 Br of the added atoms", "rise_Å": 0.03, "Bader_charge_e": [2.55, 2.43], "change_of_Löwdin_charge_e": -0.16, "back_bonds_an_atom": {"before": 5.7, "kept": 5.0, "lost_in_the_exchange": 0.7}, "kept_back_bonds": {"to": "O", "length_Å": [1.907, 1.901], "ICOHP_eV": [-5.55, -5.53], "ICOBI": [0.529, 0.52]}}], "broken_back_bonds_in_the_cell": 0}, "levels_eV": {"about": "The edges are the highest filled and lowest empty levels on the mesh, from the vacuum over the top face. The whole slab's are often states of its untreated back, so the upper half's take only levels with a third or more of their weight above about the starting slab's middle, and can jump by 1 eV or more as a level crosses that share. They are a thin slab's, which may be surface states, and aren't the bulk's ionisation energy or electron affinity.", "edges": {"r²SCAN+rVV10": {"before": {"whole_slab": [-8.27, -5.98], "upper_half": [-8.28, -5.98]}, "after": {"whole_slab": [-7.07, -5.64], "upper_half": [-7.07, -5.0]}}, "HSE06": {"before": {"whole_slab": [-9.12, -5.65], "upper_half": [-9.13, -5.65]}, "after": {"whole_slab": [-7.61, -5.28], "upper_half": [-7.61, -4.63]}}}, "rise_of_the_vacuum_level_over_the_held_atoms'_potential": {"r²SCAN+rVV10": -0.21, "RPBE": -0.17, "rev-vdW-DF2": -0.28, "HSE06": -0.24}}, "other_structures": {"others_that_r²SCAN+rVV10_relaxed_to_within_0.01_to_0.2_eV_a_cell": 0, "some_with_other_sites_or_bonds (which needn't be the next lowest)": [{"r²SCAN+rVV10_energy_above_this_one_eV_a_cell": 1.06, "added_atoms": "5 Br bonded to 1 Ge; 1 Br bonded to 2 Ge. Broken bonds of the surface's own: 4. New ones: 1."}]}, "structure": {"about": "Relaxed in r²SCAN+rVV10, in Cartesian Å, and without its 102 deepest atoms.", "cell": [[10.619, 0.0, 0.0], [3.333, 10.083, 0.0], [0.0, 0.0, 31.0]], "added": ["Br 8.67 2.69 15.17", "Br 7.35 9.41 15.17", "Br 2.70 6.05 15.17", "Br 4.71 3.28 14.67", "Br 9.36 6.64 14.67", "Br 3.39 10.00 14.67"], "others": ["O 2.33 1.67 13.86", "O 6.98 5.03 13.86", "O 11.63 8.39 13.86", "Ge 8.76 2.56 12.82", "Ge 2.79 5.93 12.82", "Ge 7.45 9.29 12.82", "Ge 1.20 0.90 12.73", "Ge 5.85 4.26 12.73", "Ge 10.50 7.62 12.73", "Ge 3.42 2.50 12.73", "Ge 8.07 5.86 12.73", "Ge 12.72 9.22 12.73", "O 10.66 2.44 12.72", "O 4.69 5.80 12.72", "O 9.34 9.16 12.72", "O 8.28 0.73 12.72", "O 2.32 4.09 12.72", "O 6.97 7.45 12.72", "O 9.29 4.37 12.61", "O 11.53 6.00 12.61", "O 3.32 7.74 12.61", "O 5.56 9.36 12.61", "O 4.64 1.01 12.61", "O 6.88 2.64 12.61", "Ge 11.11 4.21 12.41", "Ge 5.15 7.57 12.41", "Ge 6.46 0.85 12.41", "O 10.57 0.06 11.59", "O 4.61 3.42 11.59", "O 9.26 6.78 11.59", "O 2.30 1.71 11.42", "O 6.95 5.07 11.42", "O 11.60 8.43 11.42", "O 8.79 2.52 10.72", "O 2.83 5.88 10.72", "O 7.48 9.24 10.72", "O 11.14 4.18 10.64", "O 5.17 7.54 10.64", "O 6.49 0.82 10.64"]}, "run_times": ["r²SCAN+rVV10 relaxation of the starting surface in our DFT code, with other functionals' single points (144 atoms): 1,311 s on 16 vCPUs (Intel Xeon).", "r²SCAN+rVV10 relaxations of a gas in our DFT code, with other functionals' single points, 5 runs (2 to 5 atoms): 87 to 800 s each on 8 vCPUs (AMD EPYC).", "relaxations with the treatment undone, on the learned potential PET-MAD-S (1.6): 123 s on 16 vCPUs (Intel Xeon 6975P-C).", "HSE06 single points in our DFT code, from r²SCAN+rVV10's states, 2 runs (144 to 147 atoms): 51 to 73 s each on one H100.", "basin hopping on the learned potentials PET-MAD-XS and PET-MAD-S (1.6), 3 runs (147 atoms): 2,138 to 5,160 s each on 16 vCPUs (AMD EPYC).", "r²SCAN+rVV10 relaxations of a coverage's candidates in our DFT code, with other functionals' single points (147 atoms): 2,881 s on 16 vCPUs (Intel Xeon 6975P-C).", "relaxations with a learned potential, and not DFT, 3 runs (147 atoms): 1 to 4 s each on one shared H100.", "r²SCAN+rVV10 relaxations of the surfaces that products leave behind, in our DFT code, with other functionals' single points (142 atoms): 855 s on 16 vCPUs (Intel Xeon 6975P-C)."]}